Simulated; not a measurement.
{"formula": "Ba2Co2PaO6", "space_group": "R-3m", "property": "phonon spectrum", "method": {"name": "harmonic phonons by finite displacements in r²SCAN+U", "program": "Our DFT code for the forces and phonopy 4.13 for the interpolation, with our own scripts for the force constants and sums", "known_error": "In our tests of r²SCAN, 11 of 136 crystals with a measured structure had an imaginary mode, and in 7 crystals whose lowest mode was at 20i to 73i cm⁻¹, VASP's lay within 9 cm⁻¹ of it."}, "notes": ["The force constants are from frozen waves at 4 distinct wavevectors, on a superlattice that is at least 12 Å across.", "The LO–TO splitting is from Born charges and ε∞ found by perturbation theory in our DFT code with PBEsol+U, on the crystal as relaxed in PBEsol+U, with a U of 3.32 eV on Co, so the longitudinal modes and the highest frequency are less sure than the rest.", "The zone's boundary is listed only where a wave doubles the cell.", "The dispersion's lines are in the reciprocal axes of the conventional cell, and run from Γ up to the wave that doubles the primitive cell. A point with * is interpolated, which is least sure for the lowest branches, and can make a real mode imaginary. At ζ = 0 the longitudinal modes have their shift for that direction.", "A negative frequency is an imaginary one.", "Wavevectors q are in the reciprocal axes of the conventional cell.", "The vibrations are calculated without spin–orbit coupling, which can shift them with such heavy atoms.", "The remaining notes are on the crystal's structure and ground state.", "Few compounds of Pa have been made, so a missing competing phase is likelier than usual.", "In our tests on oxides, the gap in r²SCAN with a U missed measured ones by 0.5 eV on average, and was about as often too wide as too narrow.", "r²SCAN+U can choose the wrong magnetic order, or give one to a crystal that really has none."], "caution": "Some of these results are doubtful; see the notes after them.", "values": {"has_imaginary_modes": true, "most_imaginary_frequency_cm-1": -153, "most_imaginary_at": "Γ", "highest_frequency_cm-1": 753, "optical_frequencies_at_gamma_cm-1": [-153, -90, -90, -60, -23, -23, 60, 60, 86, 94, 132, 137, 137, 175, 175, 218, 218, 254, 261, 261, 271, 280, 280, 343, 525, 525, 557, 557, 580, 751], "frequencies_at_zone_boundary_cm-1": {"q = (0, 0, 3/2)": [-130, -100, -46, -46, -33, -33, 14, 14, 59, 59, 77, 79, 104, 130, 144, 144, 191, 191, 201, 201, 255, 255, 255, 282, 282, 316, 363, 535, 535, 547, 547, 697, 743], "q = (0, 1/2, 1)": [-123, -51, -51, 28, 34, 50, 64, 66, 73, 90, 104, 104, 110, 151, 160, 161, 185, 190, 191, 202, 226, 252, 254, 270, 284, 346, 352, 520, 551, 552, 581, 659, 749], "q = (1/2, 0, 1/2)": [-121, -52, -48, -37, 32, 33, 71, 80, 80, 84, 100, 103, 111, 120, 138, 153, 176, 188, 203, 228, 256, 258, 262, 266, 277, 321, 344, 527, 529, 543, 572, 688, 752]}, "dispersion_cm-1": {"(ζ, 0, 0)": {"ζ = 0": [-153, -90, -90, -60, -23, 0, 0, 0, 60, 60, 86, 89, 94, 132, 137, 138, 175, 218, 218, 218, 254, 261, 261, 271, 280, 283, 343, 525, 525, 557, 580, 673, 751], "ζ = 3/4*": [-127, -74, -48, -35, -19, 40, 55, 61, 66, 69, 78, 95, 103, 124, 141, 160, 176, 193, 205, 212, 248, 255, 261, 268, 280, 329, 354, 532, 533, 545, 567, 680, 748], "ζ = 3/2": [-123, -51, -51, 28, 34, 50, 64, 66, 73, 90, 104, 104, 110, 151, 160, 161, 185, 190, 191, 202, 226, 252, 254, 270, 284, 346, 352, 520, 551, 552, 581, 659, 749]}, "(ζ, ζ, 0)": {"ζ = 0": [-153, -90, -90, -60, -23, 0, 0, 0, 60, 60, 86, 89, 94, 132, 137, 138, 175, 218, 218, 218, 254, 261, 261, 271, 280, 283, 343, 525, 525, 557, 580, 673, 751], "ζ = 1/3*": [-113, -43, 23, 38, 54, 61, 68, 70, 75, 81, 92, 99, 111, 117, 151, 163, 181, 190, 203, 212, 235, 251, 264, 273, 277, 339, 345, 525, 535, 549, 576, 676, 750], "ζ = 1/2": [-123, -51, -51, 28, 34, 50, 64, 66, 73, 90, 104, 104, 110, 151, 160, 161, 185, 190, 191, 202, 226, 252, 254, 270, 284, 346, 352, 520, 551, 552, 581, 659, 749]}, "(0, 0, ζ)": {"ζ = 0": [-153, -90, -90, -60, -23, -23, 0, 0, 0, 60, 60, 90, 94, 137, 137, 150, 175, 175, 218, 218, 254, 261, 261, 280, 280, 333, 343, 525, 525, 557, 557, 657, 751], "ζ = 3/4*": [-145, -78, -76, -76, -20, -20, 20, 20, 55, 59, 59, 80, 101, 142, 142, 142, 178, 178, 213, 213, 254, 258, 258, 281, 281, 322, 356, 529, 529, 553, 553, 675, 749], "ζ = 3/2": [-130, -100, -46, -46, -33, -33, 14, 14, 59, 59, 77, 79, 104, 130, 144, 144, 191, 191, 201, 201, 255, 255, 255, 282, 282, 316, 363, 535, 535, 547, 547, 697, 743]}}, "density_of_states": {"bin_width_cm-1": 40, "percent_of_modes": [6, 12, 11, 6, 9, 6, 12, 2, 5, 0, 0, 0, 0, 9, 3, 0, 2, 1, 3], "percent_imaginary": 11.1}, "mean_frequency_cm-1": null, "zero_point_energy_meV_per_atom": null, "vibrational_entropy_J_per_K_mol_atoms": null, "isochoric_heat_capacity_J_per_K_mol_atoms": null}, "structure": {"cell": {"a": 6.154, "c": 16.856}, "sites": [["Ba", "6c", 0, 0, 0.2178], ["Co", "6c", 0, 0, 0.4309], ["Pa", "3a", 0, 0, 0], ["O", "18h", 0.1559, 0.8441, 0.0829]], "relaxed_in": "r²SCAN+U (U = 2.3 eV on Co)", "starting_structure": "a calculated one from the Alexandria database"}, "ground_state": {"method": "r²SCAN+U", "program": "our DFT code", "energy_above_hull_meV_per_atom": 159, "magnetic_order": "antiferromagnetic"}, "notes_on_the_results": {"notes": ["There are imaginary modes at 4 of the 4 wavevectors that were calculated. The lowest calculated mode is 153i cm⁻¹ at Γ. It has 100% of its kinetic energy on O, and moves the atoms mostly perpendicular to c. O moves furthest. So the crystal would distort at 0 K, unless zero-point motion prevents it. Heat can make such a structure stable, which harmonic phonons can't show.", "The optical frequencies at Γ are without the shift of the longitudinal modes, which takes none above the highest.", "The sums over the modes don't count as values, since they need every mode to be real. With every imaginary mode, which is 11.1% of all, taken as a real one of the same size, the sums over the zone give a mean frequency of 233 cm⁻¹, a zero-point energy of 43.4 meV per atom, and at 298 K an entropy of 33.6 and a heat capacity of 21.6 J/(K·mol of atoms). The lowest gap in the spectrum runs from 363 to 520 cm⁻¹.", "The forces are those of its calculated antiferromagnetic order at 0 K.", "The remaining notes are on the crystal's structure and ground state.", "The lowest calculated mixture of competing phases rests on the fitted energy of Co, with which that metal's compounds are usually off by 0.1 eV for each of its atoms, and seldom by over 0.3. Alloys and other metal-rich compounds of Co are left out in r²SCAN+U, and one of them might lower the mixture."]}, "run_times": {"this_property": ["Our DFT code, r²SCAN+U single point (22 atoms, 64 k-points, spin-polarised): 2.4 min on 4 vCPUs (Intel Xeon).", "Our DFT code, r²SCAN+U single point, 37 runs (spin-polarised): from 90 s (22 atoms, 64 k-points) to 8.9 min (44 atoms, 32 k-points) on 16 vCPUs, summing to 2.7 h.", "Our DFT code, PBEsol+U single point, 5 runs (22 atoms, spin-polarised): from 23 s (25 k-points, light settings) to 81 s (108 k-points) on 4 vCPUs (Intel Xeon), summing to 3.8 min.", "Our DFT code, PBEsol+U search for the lowest filling of the orbitals, 2 runs (22 atoms, 16 k-points, spin-polarised, light settings): 21 to 41 s each on 4 vCPUs (Intel Xeon).", "Our DFT code, PBEsol+U relaxation (22 atoms, 32 k-points, spin-polarised, 7 steps): 62 s on 16 vCPUs (Intel Xeon).", "Our DFT code, PBEsol+U single point with band energies, 3 runs (22 atoms, 108 k-points, spin-polarised): from 48 s (bands at 35 k-points) to 55 s (bands at 39 k-points) on 16 vCPUs (Intel Xeon), summing to 2.6 min.", "Our DFT code, PBEsol+U DFPT permittivity and Born charges with their ground state (22 atoms, 49 k-points, 64-point k-mesh for the field's response in a reduced basis, spin-polarised): 7.3 min on 16 vCPUs (Intel Xeon).", "phonopy, phonon spectrum and thermal properties from given force constants (11 atoms): 5 s on 4 vCPUs (AMD EPYC).", "phonopy, phonon density of states from given force constants (11 atoms): 3 s on 4 vCPUs (AMD EPYC).", "phonopy, phonon dispersion from given force constants (11 atoms): 1 s on 4 vCPUs (AMD EPYC).", "Together these used 47 vCPU-hours."]}}